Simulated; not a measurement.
{"formula": "Cs2KCu3P2", "space_group": "R-3m", "property": "spin–orbit splittings at the band edges", "method": {"name": "r²SCAN with spin–orbit coupling", "program": "dft", "known_error": "In our tests on 11 semiconductors with no atom heavier than tellurium, r²SCAN's split-off energies were typically 5% under the measured ones (in Carrier and Wei, arXiv:cond-mat/0403409), while its gaps are usually too narrow, and its spin splittings have had only one test against measurement (Sakano et al., arXiv:1205.3005)."}, "notes": ["The bands, and so the gap, were made self-consistent with spin–orbit coupling, with no atom moved.", "The crystal has an inversion, which with time reversal keeps every level twofold, so no band's spins are split.", "Coordinates of k are in the reciprocal axes of the conventional cell.", "The remaining notes are on the crystal's structure and ground state.", "The gap in r²SCAN+rVV10 is typically 20 to 30% too narrow, by our tests."], "structure": {"cell": {"a": 6.097, "c": 20.163}, "sites": [["Cs", "6c", 0, 0, 0.4074], ["K", "3a", 0, 0, 0], ["Cu", "9d", 0.5, 0, 0.5], ["P", "6c", 0, 0, 0.2339]], "relaxed_in": "r²SCAN+rVV10", "starting_structure": "a calculated one from the Open Quantum Materials Database"}, "values": {"r²SCAN_gap_without_the_coupling_eV": 1.51, "r²SCAN_gap_with_the_coupling_eV": 1.51, "valence_top_at": "zone-boundary point k = (0, 0.5, 1)", "conduction_bottom_at": "zone-boundary point k = (0, 0, 1.5)", "valence_spin_splitting_meV": 0, "valence_spin_splitting_coefficient_α_eV_Å": 0, "conduction_spin_splitting_meV": 0, "conduction_spin_splitting_coefficient_α_eV_Å": 0}, "ground_state": {"method": "r²SCAN+rVV10", "program": "dft", "energy_above_hull_meV_per_atom": 69, "magnetic_order": "none"}, "notes_on_the_results": {"notes": ["Without the coupling, neither edge is a threefold level that lies clear of the other bands, so no split-off energy is given."]}, "run_times": {"this_property": ["r²SCAN single point, 2 runs (8 atoms): 6 s (50 k-points) and 11 s (196 k-points) on 4 vCPUs (Intel Xeon).", "r²SCAN single point with band energies, 2 runs (8 atoms, 50 k-points): 9 s (bands at 23 k-points) and 16 s (bands at 49 k-points) on 4 vCPUs (Intel Xeon).", "r²SCAN+SOC single point with band energies (8 atoms, 50 k-points, with a search for the band edges over many further k-points): 8 s on 16 vCPUs (Intel Xeon).", "Together these used 4.9 vCPU-minutes."]}}